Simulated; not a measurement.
{"formula": "Ag3CuS2", "space_group": "I4_1/amd", "property": "dielectric response", "method": {"name": "r²SCAN perturbation theory, at 0 K", "program": "dft", "known_error": "In our tests against measurements, in r²SCAN, electronic permittivities over 5, in transition metals' compounds, were typically 16% too high (12 crystals)."}, "notes": ["In our tests on crystals that have gaps under 1.5 eV and no Pb or Bi, the electronic permittivity was up to 40% off.", "Our six compounds of Cu had electronic permittivities 15 to 38% too high.", "The indices and the reflectance, at normal incidence, hold well below the gap and above the vibrations, and the polarisability is by Clausius and Mossotti's relation. A single permittivity is a mean over directions, and the single index and the reflectance follow from the mean electronic permittivity. The principal indices are listed lowest first, and the birefringence is their spread.", "Tensors have x along a and y in the plane of a and b, and a Born tensor is that of the atom at its site's listed position, with a row for each direction of the field. An element's sites are numbered in the structure's order.", "The listed frequencies are harmonic, at Γ and transverse, with each degenerate set given once, and a negative one is imaginary. Stability away from Γ wasn't calculated.", "The remaining notes are on the crystal's structure and ground state.", "A real form can lie above another if it is made at high pressure or temperature. DFT can also misrank two forms, as r²SCAN puts rutile above anatase, and hcp Co above bcc.", "r²SCAN puts Cu's and Ag's filled d levels too high, so such a compound's gap is typically 0.6 to 1.1 eV too narrow, and can close."], "caution": "Some of these results are doubtful; see the notes after them.", "structure": {"origin_choice": 2, "cell": {"a": 8.537, "c": 12.064}, "sites": [["Ag", "8c", 0, 0, 0], ["Ag", "16g", 0.3153, 0.5653, 0.875], ["Cu", "8e", 0, 0.25, 0.2245], ["S", "16h", 0, -0.0023, 0.2131]], "relaxed_in": "r²SCAN", "starting_structure": "a measured one from the Crystallography Open Database"}, "values": {"static_permittivity": null, "electronic_permittivity": 9.86, "ionic_permittivity": null, "refractive_index": 3.14, "principal_refractive_indices": [3.136, 3.136, 3.147], "birefringence": 0.011, "reflectance_below_the_gap": 0.267, "electronic_polarisability_Å3_per_formula_unit": 19.6, "static_permittivity_tensor": null, "electronic_permittivity_tensor": [[9.83, 0, 0], [0, 9.83, 0], [0, 0, 9.9]], "born_charges_e": [{"site": "Ag1", "mean": 1.37, "tensor": [[1.44, 0, 0], [0, 1.26, 0.06], [0, 0.05, 1.41]]}, {"site": "Ag2", "mean": 1.25, "tensor": [[1.29, 0.06, -0.11], [0.06, 1.29, 0.11], [-0.12, 0.12, 1.17]]}, {"site": "Cu", "mean": 0.36, "tensor": [[-0.18, 0, 0], [0, 0.99, 0], [0, 0, 0.27]]}, {"site": "S", "mean": -2.11, "tensor": [[-2.62, 0, 0], [0, -1.72, 0.05], [0, -0.1, -2.0]]}], "infrared_active_frequencies_cm-1": [-20, -17, 13, 33, 36, 50, 62, 79, 84, 103, 122, 166, 225, 243, 294, 376], "permittivity_that_each_adds": null, "other_optical_frequencies_cm-1": [-25, 9, 12, 28, 29, 32, 37, 38, 45, 45, 45, 47, 50, 50, 64, 66, 69, 84, 85, 92, 97, 106, 133, 175, 182, 197, 199, 222, 241, 248, 259, 295, 321, 322, 372], "highest_polar_longitudinal_frequency_cm-1": 380}, "ground_state": {"method": "r²SCAN", "program": "dft", "energy_above_hull_meV_per_atom": 31, "magnetic_order": "none"}, "notes_on_the_results": {"notes": ["The least direct gap is only 0.47 eV in r²SCAN, whose gaps are usually too narrow, so the electronic permittivity and the figures that grow with it may be too large. In our tests r²SCAN's ε∞ was 7% above measurement in GaAs, but 29% in Cu₂O, whose band edge has d states.", "The static permittivity is too unsure to count as a result. A vibration at Γ is imaginary, at 25i cm⁻¹, so in r²SCAN the crystal would distort, unless zero-point motion or heat holds it. The ions' response holds only at a minimum. Moving the atoms along the vibration at 25i cm⁻¹ would lower the space group to I4_1/a. From the electrons and the real vibrations alone, the static permittivity would be 35.4 in the plane of a and b and 14.5 along c, with a mean of 28.4. That leaves out a polar vibration that came out imaginary or at zero, so a real crystal's value may be far higher for a field along that vibration's dipole.", "The lowest optical vibration's kinetic energy is 98% Ag, and the highest one's 55% S and 45% Cu.", "By site, the lowest vibration's kinetic energy is 98% Ag2.", "The structure's symmetry forbids piezoelectricity.", "The remaining notes are on the crystal's structure and ground state.", "Another structure of this formula, one from the Materials Project in space group I4_1/a, lies 19 meV per atom below the crystal."]}, "run_times": {"this_property": ["r²SCAN DFPT Γ-point phonons, permittivity and Born charges with their ground state (24 atoms, 5×5×5 k-mesh, further k-points of its own for the field's response): 2.8 min on 16 vCPUs (AMD EPYC).", "r²SCAN DFPT Γ-point phonons with their ground state (24 atoms, 7×7×7 k-mesh): 8.3 min on 16 vCPUs (Intel Xeon).", "Together these used 3.0 vCPU-hours."]}}